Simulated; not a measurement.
{"formula": "PbCl2", "space_group": "Pnma", "property": "lattice thermal conductivity", "of": {"temperature_K": 600}, "method": {"name": "the phonons' Boltzmann equation with three-phonon, four-phonon and isotope scattering, and wave-like tunnelling between branches, on forces from r²SCAN+rVV10", "program": "The DFT code, phono3py 4.13 and FourPhonon 1.3, with our own scripts for the force constants", "known_error": "In our tests near 300 K, some in PBEsol, crystals that were too anharmonic for this method or had imaginary modes came out at 0.3 to 4 times the measured value."}, "notes": ["An element's sites are numbered in the order in which the structure lists them.", "Wavevectors q are in the reciprocal axes of the conventional cell.", "The vibrations are calculated without spin–orbit coupling, which can shift them with such heavy atoms.", "The remaining notes are on the crystal's structure and ground state.", "Without spin–orbit coupling, the gap in r²SCAN+rVV10 of a halide of Tl or Pb is typically about 10% too narrow.", "With spin–orbit coupling a gap in r²SCAN+rVV10 is usually too narrow, so it needn't be nearer the real one than the gap without."], "caution": "Some of these results are doubtful; see the notes after them.", "structure": {"cell": {"a": 7.564, "b": 4.52, "c": 9.05}, "sites": [["Pb", "4c", 0.2382, 0.25, 0.0966], ["Cl", "4c", 0.0207, 0.25, 0.8382], ["Cl", "4c", 0.1422, 0.25, 0.4247]], "relaxed_in": "r²SCAN+rVV10", "starting_structure": "a measured one from the Crystallography Open Database"}, "values": {"conductivity_W_per_m_K": null}, "ground_state": {"method": "r²SCAN+rVV10", "program": "dft", "energy_above_hull_meV_per_atom": 0, "magnetic_order": "none"}, "notes_on_the_results": {"notes": ["The conductivity isn't settled, since in displacements as large as thermal motion's at 600 K the cubic forces are 32.2% of the harmonic ones, and we trust force constants of the lattice at rest only up to 30%. The fitted force constants give no imaginary phonon.", "Its phonons' widths are on average 25.6% of their frequencies, counting none as over 100%, where we trust this perturbation theory only up to 8%. The solution itself came to 0.44 W/(m K), as a mean over directions. That and the figures below may be far off, and count as no values. In our tests, crystals that were too anharmonic mostly came out at 0.4 to 0.9 times their measured conductivities, but CuI at 4 times. The force constants were fitted to the forces in 118 randomly displaced supercells, with Born charges found by perturbation theory with r²SCAN.", "By direction, the solution came to 0.43 W/(m K) along a, 0.52 along b and 0.36 along c.", "The heat capacity is 1.59 MJ/(m³ K). In displacements as large as classical thermal motion's, the cubic forces are 32% of the harmonic ones. The strongest bonds set that figure, which says little of a loosely held atom. Over all the modes, most of which carry little heat, the phonons' widths are on average 25.6% of their frequencies. Four-phonon collisions make 30% of the scattering of those that carry the heat.", "Half of the heat is carried by phonons below 27 cm⁻¹, and nine tenths below 140, in a spectrum that reaches 226. Half is carried by free paths of over 1.6 nm, in modes that hold 1.6% of the heat capacity. Half is carried by phonons that are faster than 1.3 km/s, and half by those that live longer than 1.5 ps. These medians follow whichever modes still carry the heat, so more scattering can raise them.", "By frequency, in steps of 20 cm⁻¹ from zero, the shares of the heat are 37, 24, 14, 5, 3, 5, 3, 4 and 3%, with 3% above 180. By branch, counted from the lowest at each wavevector, the first 6 carry 22, 18, 13, 2, 4 and 4%, and the other 30 together 36%.", "These are the 8 modes with the largest shares of the heat on this mesh of 637 wavevectors, each with its number of equivalent wavevectors, its frequency, speed and lifetime, and their joint share: branch 3 at q = (0, 0, 1/7), ×2, 15 cm⁻¹, 2.8 km/s, 8.7 ps, 2.8%; branch 3 at q = (0, 1/13, 0), ×2, 16 cm⁻¹, 2.7 km/s, 8.1 ps, 2.7%; branch 1 at q = (0, 1/13, 0), ×2, 8 cm⁻¹, 1.4 km/s, 24 ps, 2.3%; branch 2 at q = (1/7, 1/13, 1/7), ×8, 16 cm⁻¹, 1.6 km/s, 5.6 ps, 2.1%; branch 2 at q = (0, 0, 1/7), ×2, 8 cm⁻¹, 1.4 km/s, 27 ps, 2.0%; branch 3 at q = (1/7, 0, 0), ×2, 18 cm⁻¹, 2.6 km/s, 5.2 ps, 1.9%; branch 1 at q = (1/7, 0, 1/7), ×4, 13 cm⁻¹, 1.6 km/s, 8.8 ps, 1.8%; branch 2 at q = (1/7, 1/13, 0), ×4, 11 cm⁻¹, 1.3 km/s, 12 ps, 1.8%. The modes nearest Γ also stand for the longer waves that the mesh misses, so their shares, and those of the lowest frequencies, depend on the mesh. The four-phonon rates are sampled at random, so the lifetime and share of a mode that is scattered mostly that way can be far off.", "It would be 18% higher without four-phonon scattering, the same with one isotope of each element, and the same by relaxation times, which treat every collision as resisting the flow. Tunnelling between modes gives 61% of it, or 0.27 W/(m K), which is left out of the shares of the heat above. Our own correction for the longest sound waves, which phono3py's mesh samples poorly, gives 5% of the conductivity. In grains of 100 nm, whose walls scatter every phonon, it is 0.42 W/(m K), or 95% as much. That includes 0.27 W/(m K) of tunnelling, which was calculated again with the walls' scattering added to the modes' widths. Of the heat in those grains, tunnelling aside, half is carried below 30 cm⁻¹ and nine tenths below 144, and the lowest three branches carry 50%. With tunnelling, the conductivity within such a grain is 0.42 W/(m K) along a, 0.50 along b and 0.35 along c. Tunnelling isn't calculated again for the mean values without four-phonon scattering and with one isotope of each element, but is held at 0.27 W/(m K).", "By the fitted force constants, the lowest optical mode at Γ is 26 cm⁻¹, moving the atoms mostly along b, with 93% of its kinetic energy on Pb; and the lowest mode of the waves that double the cell, at q = (0, 0, 1/2), is 19 cm⁻¹, moving the atoms mostly along a, with 78% of its kinetic energy on Pb and 22% on Cl (11% on Cl1 and 11% on Cl2). Under 40 cm⁻¹ the fit can be off by tens of cm⁻¹, and can hide a weak instability. A mode can be low because its atoms are heavy, so these shares needn't show which atom is held most loosely.", "At 600 K its phonons are strongly damped. Heat then also shifts their frequencies, which is left out, and can change the value by a third or more.", "A separate calculation of its harmonic spectrum, by frozen waves, found no imaginary mode at its own wavevectors."]}, "run_times": {"this_property": ["Drawing of randomly displaced supercells: 2 s on 4 vCPUs (AMD EPYC).", "r²SCAN+rVV10 single point, 80 runs: from 6 s (48 atoms, 4 k-points) to 14 s (60 atoms, 6 k-points) on 16 vCPUs (AMD EPYC), summing to 12 min.", "r²SCAN+rVV10 single point, 42 runs: from 10 s (60 atoms, 1 k-point) to 16 s (36 atoms, 4 k-points) on 4 vCPUs (AMD EPYC), summing to 8.8 min.", "r²SCAN DFPT permittivity and Born charges with their ground state (12 atoms, 45 k-points, further k-points of its own for the field's response): 12 s on 16 vCPUs (AMD EPYC).", "phono3py and FourPhonon, phonon Boltzmann transport with three-phonon scattering and randomly sampled four-phonon processes, after a fit of force constants to given forces (12 atoms, 637 three-phonon q-points): 4.3 min on 16 vCPUs (AMD EPYC).", "Together these used 4.9 vCPU-hours."]}}